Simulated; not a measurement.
{"formula": "CuNiO2", "space_group": "C2/m", "property": "lattice thermal conductivity", "of": {"temperature_K": 600}, "method": {"name": "the phonons' Boltzmann equation with three-phonon, four-phonon and isotope scattering but none by spins, and wave-like tunnelling between branches, on forces from r²SCAN+U", "program": "The DFT code, phono3py 4.13 and FourPhonon 1.3, with our own scripts for the force constants", "known_error": "In our test of r²SCAN near 300 K on 44 crystals that are bonded in three dimensions, it lay typically 13% above single crystals' measured values and 50% above polycrystals', and one in ten was off by a factor of 2. None of those was a metal or a magnet, or held hydrogen."}, "notes": ["The crystal is taken as perfectly ordered, and any mixing of its elements on one kind of site, as in a solid solution, would usually lower the conductivity, and greatly if their masses differ widely.", "The conductivity is a mean over directions, for the perfect lattice as it is at 0 K, whether or not that survives to this temperature.", "The force constants were fitted to the forces in 140 randomly displaced supercells, with Born charges found by perturbation theory with PBEsol+U, on the crystal as relaxed in that.", "The forces are those of its antiferromagnetic order at 0 K. Heat that the spins carry is left out, and so is their scattering of phonons. In our test at 300 K, MnF₂, MnO and MnTe, and NiO and Fe₂O₃ with a U, came out at 0.7 to 1.4 times their measured conductivities, but Cr₂O₃ at 3.4 times.", "The strongest bonds set the cubic forces' share, which says little of a loosely held atom.", "The carriers' medians are weighted by the heat that each mode carries, and that of the free path needn't be the product of the other two. These medians follow whichever modes still carry the heat, so more scattering can raise them.", "Branches are counted from the lowest at each wavevector.", "The phonons' mesh has 3,762 wavevectors, and a listed mode's share of the heat is that of all its equivalent wavevectors together. The modes nearest Γ also stand for the longer waves that the mesh misses, so their shares, and those of the lowest frequencies, depend on the mesh.", "Tunnelling between branches is in the conductivity, and is left out of the shares of the heat and of the medians. Tunnelling isn't calculated again for any figure in grains, with one isotope or without four-phonon scattering.", "The grains' walls are taken to scatter every phonon.", "The heat capacity and the diffusivity too are the vibrations' alone.", "Wavevectors q are in the reciprocal axes of the conventional cell.", "The remaining notes are on the crystal's structure and ground state.", "r²SCAN binds monovalent Cu in oxides too weakly against divalent Cu and the metal, by about 0.1 eV for each Cu atom in our test against measurement. So it makes Cu₂O unstable against CuO and Cu, though the real one is stable.", "r²SCAN+U can choose the wrong magnetic order, or give one to a crystal that really has none."], "caution": "The crystal's structure or ground state is in some doubt; see the notes after the results.", "values": {"conductivity_W_per_m_K": 12, "conductivity_by_axis_W_per_m_K": {"a": 10, "b": 14, "c": 13}, "principal_conductivities_W_per_m_K": [9.7, 13, 14], "isotopically_pure_conductivity_W_per_m_K": 13, "conductivity_in_100_nm_grains_W_per_m_K": 8.3, "lattice_thermal_diffusivity_mm2_per_s": 3.1, "isochoric_heat_capacity_MJ_per_m3_K": 4.06, "heat_carriers": {"median_free_path_nm": 28, "median_speed_km_per_s": 3.4, "median_lifetime_ps": 7.5, "percent_of_heat_capacity_that_carries_half_the_heat": 1.1}, "frequency_below_which_heat_is_carried_cm-1": {"50%": 88, "90%": 226}, "percent_of_heat_by_frequency_cm-1": {"0 to 50": 29, "50 to 100": 27, "100 to 150": 17, "150 to 200": 13, "200 to 250": 7, "250 to 300": 3, "over 300": 5}, "percent_of_heat_by_branch": {"1": 31, "2": 26, "3": 24, "4": 7, "5": 5, "6": 3, "7 to 12": 5}, "modes_that_carry_the_most_heat": [{"branch": 1, "at": "q = (1/11, 0, 0)", "equivalent_wavevectors": 2, "frequency_cm-1": 18, "speed_km_per_s": 4.7, "lifetime_ps": 220, "percent_of_heat": 3.9}, {"branch": 2, "at": "q = (1/11, 1/19, −1/9)", "equivalent_wavevectors": 4, "frequency_cm-1": 35, "speed_km_per_s": 3.8, "lifetime_ps": 120, "percent_of_heat": 2.6}, {"branch": 3, "at": "q = (1/11, 0, 0)", "equivalent_wavevectors": 2, "frequency_cm-1": 32, "speed_km_per_s": 5.3, "lifetime_ps": 95, "percent_of_heat": 2.1}, {"branch": 2, "at": "q = (0, 1/19, 1/9)", "equivalent_wavevectors": 4, "frequency_cm-1": 38, "speed_km_per_s": 4.0, "lifetime_ps": 87, "percent_of_heat": 2.0}, {"branch": 1, "at": "q = (0, 1/19, 0)", "equivalent_wavevectors": 2, "frequency_cm-1": 18, "speed_km_per_s": 3.0, "lifetime_ps": 240, "percent_of_heat": 1.7}, {"branch": 3, "at": "q = (1/11, 1/19, 0)", "equivalent_wavevectors": 4, "frequency_cm-1": 56, "speed_km_per_s": 6.9, "lifetime_ps": 24, "percent_of_heat": 1.6}, {"branch": 3, "at": "q = (1/11, 0, −1/9)", "equivalent_wavevectors": 2, "frequency_cm-1": 47, "speed_km_per_s": 6.9, "lifetime_ps": 36, "percent_of_heat": 1.6}, {"branch": 2, "at": "q = (1/11, 0, 0)", "equivalent_wavevectors": 2, "frequency_cm-1": 18, "speed_km_per_s": 3.0, "lifetime_ps": 200, "percent_of_heat": 1.4}], "heat_capacity_weighted_anharmonic_linewidth_percent_of_frequency": 3.4, "cubic_forces_at_classical_thermal_displacements_percent_of_harmonic": 26, "four_phonon_percent_of_heat_carrying_phonons_scattering": 11, "tunnelling_percent_of_conductivity": 3}, "structure": {"cell": {"a": 5.461, "b": 2.824, "c": 5.595, "beta": 116.79}, "sites": [["Cu", "2a", 0, 0, 0], ["Ni", "2c", 0, 0, 0.5], ["O", "4i", 0.4191, 0, 0.7313]], "relaxed_in": "r²SCAN+U (U = 2.4 eV on Ni)", "starting_structure": "a calculated one from the Materials Project"}, "ground_state": {"method": "r²SCAN+U", "program": "dft", "energy_above_hull_meV_per_atom": 31, "magnetic_order": "antiferromagnetic"}, "notes_on_the_results": {"notes": ["The direction of the lowest principal value lies 4° from the normal to b and c.", "The conductivity would be 13% higher without four-phonon scattering, and 1% lower in the relaxation-time approximation.", "Our own correction for the longest sound waves, which phono3py's mesh samples poorly, gives 10% of the conductivity.", "A separate calculation of its harmonic spectrum, by frozen waves, found no imaginary mode at its own wavevectors.", "The remaining notes are on the crystal's structure and ground state.", "The crystal has moments on Cu, which has no U, and in our tests on such compounds the gap in r²SCAN+U was typically a third of HSE06's."]}, "run_times": {"this_property": ["Drawing of randomly displaced supercells: 2 s on 4 vCPUs (AMD EPYC).", "r²SCAN+U single point, 134 runs (spin-polarised): from 25 s (24 atoms, 3×3×3 k-mesh) to 3.3 min (40 atoms, 18 k-points) on 16 vCPUs, summing to 3.0 h.", "r²SCAN+U single point, 10 runs (24 atoms, spin-polarised): from 51 s (18 k-points) to 2.7 min (24 k-points) on 4 vCPUs, summing to 19 min.", "PBEsol+U single point, 5 runs (8 atoms, spin-polarised): from 5 s (120 k-points) to 57 s (480 k-points) on 4 vCPUs, summing to 1.7 min.", "PBEsol+U search for the lowest filling of the orbitals, 2 runs (8 atoms, 45 k-points, spin-polarised, light settings): 2 to 8 s each on 4 vCPUs.", "PBEsol+U relaxation (8 atoms, 120 k-points, spin-polarised, 8 steps): 31 s on 4 vCPUs (AMD EPYC).", "PBEsol+U single point with band energies (8 atoms, 480 k-points, bands at 229 k-points, spin-polarised): 16 s on 16 vCPUs (Intel Xeon).", "PBEsol+U single point with band energies, 2 runs (8 atoms, 480 k-points, spin-polarised): 51 s (bands at 54 k-points) and 54 s (bands at 41 k-points) on 4 vCPUs (Intel Xeon).", "PBEsol+U DFPT permittivity and Born charges with their ground state (8 atoms, 180 k-points, 720-point k-mesh for the field's response in a reduced basis, spin-polarised): 3.6 min on 16 vCPUs (Intel Xeon).", "phono3py and FourPhonon, phonon Boltzmann transport with three-phonon scattering and randomly sampled four-phonon processes, after a fit of force constants to given forces (4 atoms, 3,762 three-phonon q-points): 6.3 min on 16 vCPUs (AMD EPYC).", "Together these used 52 vCPU-hours."]}}